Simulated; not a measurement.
{"formula": "Na6Mg2(CO3)4(SO4)", "space_group": "Fd-3", "property": "orbital make-up of the electronic states", "method": {"name": "r²SCAN, with Löwdin's projections of the states", "program": "our DFT code", "known_error": "In our tests on 61 crystals, our DFT code and VASP agreed within 0.05 eV on a centre and 1 point on a share nine times in ten, but another choice of orbitals often changes a share by 10 to 60% of itself, and typically moves a centre by 0.1 eV, or by 0.3 for an early metal's d and 0.7 for a metal's p."}, "notes": ["Our DFT code projects the states on free atoms' orbitals, made orthogonal by Löwdin's method, and our own script averages over energy, so counts and shares are approximate.", "A shell's centre is the mean energy of the middle 80% of its filled states, over all its element's atoms, and its marks are the means around their 10% and 90% points. Its count includes its share of the bonds, so a formally empty shell has one too.", "What a shell has below the lowest energy that is counted, as in the 2s bands of N, O and F, is left out, so its count can be short.", "Energies are from the valence-band top, and states are counted down to −12 eV. A shell may have gaps between its marks, so its centre is a mean and needn't be a level. Weight in a distant band can pull a mark far out, and the centre too.", "The shares of the highest filled and the lowest empty state are means over any states that are degenerate with them. Those within 0.3 eV can differ, since a flatter band nearby can outweigh that state.", "The remaining notes are on the crystal's structure and ground state.", "The gap in r²SCAN is typically 20 to 30% too narrow, by our tests."], "caution": "Some of these results are doubtful; see the notes after them.", "structure": {"origin_choice": 2, "cell": {"a": 13.843}, "sites": [["Na", "48f", 0.4074, 0.125, 0.125], ["Mg", "16c", 0, 0, 0], ["C", "32e", 0.218, 0.218, 0.218], ["S", "8b", 0.625, 0.625, 0.625], ["O", "32e", 0.437, 0.437, 0.437], ["O", "96g", 0.0172, 0.1031, 0.2759]], "relaxed_in": "r²SCAN", "starting_structure": "a measured one from the Crystallography Open Database"}, "values": {"filled_shells": {"C 2p": {"electrons_per_atom": 1.4, "centre_eV": -5.84, "lower_mark_eV": -6.5, "upper_mark_eV": -5.4}, "S 3p": {"electrons_per_atom": 1.2, "centre_eV": -6.27, "lower_mark_eV": -6.5, "upper_mark_eV": -5.2}, "O 2p": {"electrons_per_atom": 4.9, "centre_eV": -3.0, "lower_mark_eV": -6.9, "upper_mark_eV": -0.5}}, "shares_within_0.3_eV_of_the_valence_band_top_percent": {"O 2p": 98, "the rest": 2}, "shares_within_0.3_eV_of_the_conduction_band_bottom_percent": {"C 2p": 16, "O 2p": 9, "the rest": 75}, "shares_of_the_highest_filled_state_percent": {"O 2p": 99, "the rest": 1}, "shares_of_the_lowest_empty_state_percent": {"C 2p": 10, "O 2p": 6, "the rest": 84}}, "ground_state": {"method": "r²SCAN", "program": "our DFT code", "energy_above_hull_meV_per_atom": 0, "magnetic_order": "none"}, "notes_on_the_results": {"notes": ["The rest of the states lies in shells that aren't named, such as most elements' outer s, or in no orbital, as between the atoms. At the conduction-band bottom it is so large that the named shells are a poor description. Most metals' empty p shells aren't projected on, so their neighbours' counts and shares take in part of that weight.", "The remaining notes are on the crystal's structure and ground state.", "Learned potentials relaxed some other structures of this formula and put them higher, and DFT didn't calculate them, so one may still be lower."]}, "run_times": {"this_property": ["Our DFT code, r²SCAN single point with density of states (58 atoms, 4×4×4 k-mesh, 7×7×7 k-mesh for the density of states): 44 s on 16 vCPUs (AMD EPYC)."]}}